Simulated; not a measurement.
{"formula": "Ga2V4O9", "space_group": "C2/c", "property": "altermagnetism and spin splitting", "method": {"name": "r²SCAN+U (U = 1 eV on V)", "program": "dft", "known_error": "Its classing of a given order agreed with a second analysis for all 137 antiferromagnets in our tests, so it is as sure as the calculated order and structure."}, "notes": ["In the calculated order, spins are parallel out to 2.78 Å, and opposed in all of the V2–V2 pairs at 2.91 Å and in none at 2.96 Å. An element's sites are numbered as they come in the structure. The real crystal's pattern can be another.", "The remaining notes are on the crystal's structure and ground state.", "In our tests on oxides, the gap in r²SCAN with a U missed measured ones by 0.5 eV on average, and was about as often too wide as too narrow.", "r²SCAN+U can choose the wrong magnetic order, or give one to a crystal that really has none.", "With a U, an order of the d orbitals can distort a crystal far more than it really does."], "structure": {"cell": {"a": 8.75, "b": 5.021, "c": 13.68, "beta": 90.66}, "sites": [["Ga", "8f", 0.0005, 0.0048, 0.1468], ["V", "8f", 0.1652, 0.4918, 0.8135], ["V", "8f", 0.1646, 0.4995, 0.517], ["O", "4e", 0, 0.3004, 0.25], ["O", "8f", 0.0105, 0.3384, 0.9156], ["O", "8f", 0.1514, 0.1473, 0.7529], ["O", "8f", 0.1656, 0.2014, 0.4157], ["O", "8f", 0.179, 0.1506, 0.0842]], "relaxed_in": "r²SCAN+U (U = 1 eV on V)", "starting_structure": "a calculated one from the Alexandria database"}, "values": {"is_altermagnet": false, "largest_spin_moment_within_a_sphere_μB": 1.51, "best_other_order_less_best_altermagnet_meV_per_magnetic_atom": -5.1}, "ground_state": {"method": "r²SCAN+U", "program": "dft", "energy_above_hull_meV_per_atom": 34, "magnetic_order": "antiferromagnetic"}, "notes_on_the_results": {"notes": ["It isn't an altermagnet, since a translation takes one spin's atoms to the other's, which makes the two spins' bands the same at every k-point. Of the orders that were searched, the best altermagnet lies 5.1 meV per V higher. That compares the best order of each sort on the structure and k-points of the search's rougher runs, and so leaves out what each gains by relaxing.", "The remaining notes are on the crystal's structure and ground state.", "The crystal's relaxation began in space group P-3c1 with 30 atoms in the primitive cell, and didn't keep that symmetry.", "Against the structure on which the magnetic orders were first compared, the lowest one's relaxation shifts atoms by up to 0.05 Å."]}}